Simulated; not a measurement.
{"formula": "Li4Sc3AlSe8", "space_group": "R-3m", "property": "spin–orbit splittings at the band edges", "method": {"name": "r²SCAN with spin–orbit coupling", "program": "dft", "known_error": "In our tests on 11 semiconductors with no atom heavier than tellurium, r²SCAN's split-off energies were typically 5% under the measured ones (in Carrier and Wei, arXiv:cond-mat/0403409), while its gaps are usually too narrow, and its spin splittings have had only one test against measurement (Sakano et al., arXiv:1205.3005)."}, "notes": ["The bands, and so the gap, were made self-consistent with spin–orbit coupling, with no atom moved.", "The crystal has an inversion, which with time reversal keeps every level twofold, so no band's spins are split.", "The remaining notes are on the crystal's structure and ground state.", "The gap in r²SCAN is typically 20 to 30% too narrow, by our tests."], "values": {"r²SCAN_gap_without_the_coupling_eV": 1.23, "r²SCAN_gap_with_the_coupling_eV": 1.09, "valence_top_at": "Γ", "conduction_bottom_at": "Γ", "valence_split_off_energy_eV": 0.42, "valence_spin_splitting_meV": 0, "valence_spin_splitting_coefficient_α_eV_Å": 0, "conduction_spin_splitting_meV": 0, "conduction_spin_splitting_coefficient_α_eV_Å": 0}, "structure": {"cell": {"a": 7.648, "c": 19.156}, "sites": [["Li", "3a", 0, 0, 0], ["Li", "9e", 0.5, 0, 0], ["Sc", "9d", 0.5, 0, 0.5], ["Al", "3b", 0, 0, 0.5], ["Se", "6c", 0, 0, 0.2472], ["Se", "18h", 0.1607, 0.8393, 0.5786]], "relaxed_in": "r²SCAN", "starting_structure": "a calculated one from the Alexandria database"}, "ground_state": {"method": "r²SCAN", "program": "dft", "energy_above_hull_meV_per_atom": 41, "magnetic_order": "none"}, "notes_on_the_results": {"notes": ["Without the coupling, the valence edge at Γ has three levels within 196 meV. With it, the second pair of levels there lies 112 meV lower than the first, and the third 512 meV lower. That fits one threefold level which the crystal field has split, with a split-off energy of 422 meV, though the levels' orbitals weren't examined.", "Without the coupling, the conduction edge isn't a threefold level that lies clear of the other bands, so it gets no split-off energy."]}, "run_times": {"this_property": ["r²SCAN+SOC single point with band energies (16 atoms, 3×3×3 k-mesh, with a search for the band edges over many further k-points): 6 s on 16 vCPUs (AMD EPYC)."]}}